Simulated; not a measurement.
{"formula": "NaHSO4", "space_group": "P2_1/c", "property": "spin–orbit splittings at the band edges", "method": {"name": "r²SCAN with spin–orbit coupling", "program": "dft", "known_error": "In our tests on 11 semiconductors with no atom heavier than tellurium, r²SCAN's split-off energies were typically 5% under the measured ones (in Carrier and Wei, arXiv:cond-mat/0403409), while its gaps are usually too narrow, and its spin splittings have had only one test against measurement (Sakano et al., arXiv:1205.3005)."}, "notes": ["The bands, and so the gap, were made self-consistent with spin–orbit coupling, with no atom moved.", "The crystal has an inversion, which with time reversal keeps every level twofold, so no band's spins are split.", "Coordinates of k are in the reciprocal axes of the conventional cell.", "The remaining notes are on the crystal's structure and ground state.", "The gap in r²SCAN is typically 20 to 30% too narrow, by our tests."], "values": {"r²SCAN_gap_without_the_coupling_eV": 6.46, "r²SCAN_gap_with_the_coupling_eV": 6.46, "valence_top_at": "zone-boundary point k = (0.5, 0, 0)", "conduction_bottom_at": "Γ", "valence_spin_splitting_meV": 0, "valence_spin_splitting_coefficient_α_eV_Å": 0, "conduction_spin_splitting_meV": 0, "conduction_spin_splitting_coefficient_α_eV_Å": 0}, "structure": {"cell": {"a": 5.128, "b": 7.522, "c": 9.292, "beta": 113.06}, "sites": [["Na", "4e", 0.0132, 0.0059, 0.2968], ["H", "4e", 0.3885, 0.542, 0.6256], ["S", "4e", 0.4038, 0.2244, 0.0628], ["O", "4e", 0.2291, 0.1237, 0.5607], ["O", "4e", 0.2831, 0.067, 0.1323], ["O", "4e", 0.2983, 0.7447, 0.3349], ["O", "4e", 0.3641, 0.1698, 0.9038]], "relaxed_in": "r²SCAN", "starting_structure": "a calculated one from the Materials Project"}, "ground_state": {"method": "r²SCAN", "program": "dft", "energy_above_hull_meV_per_atom": 0, "magnetic_order": "none"}, "notes_on_the_results": {"notes": ["Without the coupling, neither edge is a threefold level that lies clear of the other bands, so no split-off energy is given."]}, "run_times": {"this_property": ["r²SCAN+SOC single point with band energies (28 atoms, 36 k-points, with a search for the band edges over many further k-points): 21 s on 16 vCPUs (AMD EPYC)."]}}